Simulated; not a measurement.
{"property": "how strain changes a hop's barrier", "host": "bcc Ta", "formula": "Ta", "defect": "an interstitial O", "symbol": "O_i", "method": "Plane-wave PAW DFT, in a supercell of 128 sites with 4×4×4 k-points, Methfessel–Paxton smearing of 0.2 eV and the defect's own symmetry, at 0 K and without vibrations, dispersion or spin–orbit coupling. The starts are the lowest form and the highest saddle of the lowest path for long-range travel that a search with elastic bands had found in r²SCAN, without strain and with an older build. PBEsol relaxed the atoms to 0.005 eV/Å without strain, and to 0.01 at each strain of the series. The saddle, to twice those forces, came from a minimum-mode search on 2×2×2 k-points that tested its curvature and order once but not its ends, and was mostly followed by relaxations across that mode and our own Newton steps along it. r²SCAN and RPBE each moved the atoms again, without strain. Each method has its own lattice and elastic constants, and its cutoff's middle is 510 eV in PBEsol, 570 eV in r²SCAN and 510 eV in RPBE. Each relaxed cell was searched for lower electronic states of that symmetry. A strained one starts from the unstrained structure and magnetic order, so another form may come lower under strain. Dipoles come from the stress less the perfect supercell's, averaged over the defect's own symmetry.", "known_error": "This kind missed its check against measurements. The main methods missed five measured migration volumes, all small and four of them in metals, by 93% of their mean size on average, and one in its sign. PBEsol came within 15% on average of ten activation volumes of diffusion in Cu, Ag, Au and Al, but those are mostly the vacancy's formation. Five interstitials' anisotropies at rest in bcc metals came within 4% on average, though four were measured only as one range. No compound or saddle's anisotropy was checked. The k-mesh suits the barrier and the migration volume, in which its error mostly cancels, but is coarse for each state's own relaxation volume and dipole. ", "definitions": "Strain and stress are positive in tension. The conventional cell's a lies along x and its b in the plane of x and y, and tensors are listed as xx, yy, zz, yz, xz and xy. The elastic dipole is minus the formation energy's slope in the strain, with the atoms' chemical potentials fixed. The relaxation volume is that energy's slope in the pressure, where 1 Å³ is 6.24 meV/GPa. It's the crystal's change of volume at a fixed number of sites. An atom's listed neighbours are only its nearest, and may leave out bonds that are over about a tenth longer. The barrier is the saddle's energy over the lowest form's, which needn't lie beside it, and leaves out the defect's formation. The migration dipole is the saddle's less the mean over the lowest form's orientations, and a positive migration volume means that pressure raises the barrier. Under biaxial strain the crystal is a film on the named plane with a free face, and under uniaxial stress a bar along the named direction with free sides, both by linear elasticity. Slopes are for the printed orientation under each equivalent plane or direction. The series takes at each sign the one that lowers the energy most, as if the defect could turn, and does so for the form and the saddle separately, so it gives the easiest copy of this hop, which needn't be enough for long-range travel. The barrier's slopes hold only while a strain splits the lowest form's orientations by less than kT.", "notes": [], "host_crystal": {"space_group": "Im-3m", "a_b_c_Å": {"PBEsol": [3.281, 3.281, 3.281], "r²SCAN": [3.304, 3.304, 3.304], "RPBE": [3.339, 3.339, 3.339]}, "volume_per_atom_Å3": {"PBEsol": 17.65, "r²SCAN": 18.04, "RPBE": 18.61}, "bulk_modulus_GPa": {"PBEsol": 206, "r²SCAN": 201, "RPBE": 186}, "elastic_constants_in_PBEsol_GPa": {"C11": 286, "C12": 166, "C44": 77}}, "lowest_form": {"structure_in_PBEsol": {"point_group_within_0.04_Å": "4/mmm", "in_words": "One O lies between the sites, with 2 Ta at 2.01 Å and 4 Ta at 2.26 Å. The host's other largest moves are Ta by 0.38 Å and Ta by 0.38 Å.", "nearest_atoms_Å": ["O 0.00 0.00 0.00", "Ta 0.00 2.01 0.00", "Ta 0.00 -2.01 0.00", "Ta 1.60 0.00 1.60", "Ta -1.60 0.00 1.60", "Ta -1.60 0.00 -1.60", "Ta 1.60 0.00 -1.60"]}, "Bader_charges_and_volumes_in_PBEsol": "O -1.39 e and 8.5 Å³", "elastic_dipole_eV": {"PBEsol": [5.6, 14.3, 5.6, 0.0, 0.0, 0.0], "r²SCAN": [5.4, 13.3, 5.4, 0.0, 0.0, 0.0], "RPBE": [5.4, 12.9, 5.4, 0.0, 0.0, 0.0]}, "relaxation_volume_Å3": {"PBEsol": 6.6, "r²SCAN": 6.4, "RPBE": 6.8}}, "saddle": {"structure_in_PBEsol": {"point_group_within_0.04_Å": "-42m", "in_words": "One O lies between the sites, with 4 Ta at 2.02 Å.", "nearest_atoms_Å": ["O 0.00 0.00 0.00", "Ta 1.81 0.00 0.88", "Ta -1.81 0.00 0.88", "Ta 0.00 1.81 -0.88", "Ta 0.00 -1.81 -0.88"]}, "Bader_charges_and_volumes_in_PBEsol": "O -1.34 e and 8.8 Å³", "elastic_dipole_eV": {"PBEsol": [13.1, 13.1, 10.2, 0.0, 0.0, 0.0], "r²SCAN": [12.9, 12.9, 10.1, 0.0, 0.0, 0.0], "RPBE": [12.3, 12.3, 10.1, 0.0, 0.0, 0.0]}, "relaxation_volume_Å3": {"PBEsol": 9.5, "r²SCAN": 9.6, "RPBE": 10.0}}, "hop": {"largest_moves_between_its_ends": "O by (0.0, 0.0, 1.6) Å", "barrier_eV": {"PBEsol": 1.03, "r²SCAN": 1.08, "RPBE": 0.9}, "migration_dipole_eV": {"PBEsol": [4.6, 4.6, 1.7, 0.0, 0.0, 0.0], "r²SCAN": [4.8, 4.8, 2.1, 0.0, 0.0, 0.0], "RPBE": [4.4, 4.4, 2.1, 0.0, 0.0, 0.0]}, "migration_volume_Å3": {"PBEsol": 2.8, "r²SCAN": 3.1, "RPBE": 3.1}, "slopes_of_the_barrier": {"meV_per_%_of_biaxial_strain": {"(1 1 0), (1 -1 0)": {"PBEsol": -15, "r²SCAN": -19, "RPBE": -21}, "(1 0 -1), (1 0 1), (0 1 -1), (0 1 1)": {"PBEsol": -45, "r²SCAN": -47, "RPBE": -44}}, "meV_per_%_of_strain_under_uniaxial_stress": {"[1 0 0], [0 1 0]": {"PBEsol": -23, "r²SCAN": -23, "RPBE": -19}, "[0 0 1]": {"PBEsol": 17, "r²SCAN": 15, "RPBE": 12}}}, "classical_rates_with_an_assumed_prefactor_of_1e13_per_s": {"at_400_°C": {"log10_of_hops_per_s": {"PBEsol": 5.3, "r²SCAN": 4.9, "RPBE": 6.3}, "factor_at_1_GPa_of_pressure": {"PBEsol": 0.74, "r²SCAN": 0.71, "RPBE": 0.71}, "range_of_the_methods_in_decades": 1.3}}}, "agreement_of_the_methods": "Each of the defect's volumes and slopes has 3 methods. Of the 7 that aren't close to zero, they agree on every sign, and their range is a median 10% of the largest size.", "series_in_PBEsol": {"hydrostatic_pressure": {"volume_change_%": [-1.5, 0.0, 1.5], "pressure_GPa": [3.18, 0.0, -2.99], "lowest_form": {"mean_distance_from_O_to_its_2_nearest_Ta_Å": [2.006, 2.013, 2.021]}, "saddle": {"mean_distance_from_O_to_its_4_nearest_Ta_Å": [2.009, 2.016, 2.022]}, "barrier_eV": [1.082, 1.027, 0.972]}, "biaxial_strain_on_(1 1 0)_unless_another_is_named": {"strain_%": [-2.0, -1.0, 0.0, 1.0, 2.0], "stress_GPa": [-6.45, -3.11, 0.0, 2.81, 5.25], "volume_change_per_unit_strain": 0.96, "lowest_form": {"plane": ["(1 1 0)", "(1 1 0)", null, "(1 0 -1)", "(1 0 -1)"], "mean_distance_from_O_to_its_2_nearest_Ta_Å": [2.01, 2.012, 2.013, 2.024, 2.034]}, "saddle": {"plane": ["(1 1 0)", "(1 1 0)", null, "(1 0 -1)", "(1 0 -1)"], "mean_distance_from_O_to_its_4_nearest_Ta_Å": [2.015, 2.015, 2.016, 2.022, 2.03]}, "barrier_eV": [1.114, 1.072, 1.027, 1.032, 1.021]}, "uniaxial_stress_along_[1 0 0]_unless_another_is_named": {"strain_%": [-1.0, 0.0, 1.0], "stress_GPa": [-1.66, 0.0, 1.61], "volume_change_per_unit_strain": 0.26, "lowest_form": {"direction": ["[1 0 0]", null, "[0 1 0]"], "mean_distance_from_O_to_its_2_nearest_Ta_Å": [2.016, 2.013, 2.022]}, "saddle": {"direction": ["[0 0 1]", null, "[1 0 0]"], "mean_distance_from_O_to_its_4_nearest_Ta_Å": [2.02, 2.016, 2.019]}, "barrier_eV": [1.048, 1.027, 1.084]}}, "run_times": ["PBEsol relaxation and search for lower states of the perfect supercell, in the DFT code (128 atoms): 271 s on 32 vCPUs (AMD EPYC).", "PBEsol relaxation and search for lower states, in the DFT code (129 atoms): 626 s on 32 vCPUs (Intel Xeon).", "PBEsol relaxations and searches for lower states under strain of the perfect supercell, in the DFT code, 6 runs (128 atoms): 376 to 1,703 s each on 32 vCPUs (AMD EPYC).", "PBEsol relaxations and searches for lower states under strain, in the DFT code, 3 runs (129 atoms): 1,277 to 4,951 s each on 32 vCPUs (Intel Xeon).", "PBEsol saddle search, in the DFT code (129 atoms): 1,328 s on 32 vCPUs (AMD EPYC).", "PBEsol saddle search and search for lower states, in the DFT code (129 atoms): 1,482 s on 32 vCPUs (Intel Xeon).", "PBEsol saddle searches and searches for lower states under strain, in the DFT code, 3 runs (129 atoms): 1,793 to 6,700 s each on 32 vCPUs (AMD EPYC, Intel Xeon).", "PBEsol saddle searches and searches for lower states under strain, in the DFT code, in which at least one calculation stopped for want of memory (129 atoms): 786 s on 32 vCPUs (Intel Xeon).", "r²SCAN relaxation and search for lower states of the perfect supercell, in the DFT code (128 atoms): 339 s on 32 vCPUs (AMD EPYC).", "r²SCAN relaxation and search for lower states, in the DFT code (129 atoms): 1,009 s on 32 vCPUs (AMD EPYC).", "r²SCAN saddle search and search for lower states, in the DFT code (129 atoms): 1,262 s on 32 vCPUs (Intel Xeon).", "RPBE relaxation and search for lower states of the perfect supercell, in the DFT code (128 atoms): 227 s on 32 vCPUs (AMD EPYC).", "RPBE relaxation and search for lower states, in the DFT code (129 atoms): 618 s on 32 vCPUs (Intel Xeon).", "RPBE saddle search and search for lower states, in the DFT code (129 atoms): 744 s on 32 vCPUs (Intel Xeon)."]}